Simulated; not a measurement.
{"formula": "Mo2NiRh9", "space_group": "P-1", "property": "orbital make-up of the electronic states", "method": {"name": "r²SCAN, with Löwdin's projections of the states", "program": "our DFT code", "known_error": "In our tests on 61 crystals, our DFT code and VASP agreed within 0.05 eV on a centre and 1 point on a share nine times in ten, but another choice of orbitals often changes a share by 10 to 60% of itself, and typically moves a centre by 0.1 eV, or by 0.3 for an early metal's d and 0.7 for a metal's p."}, "notes": ["Our DFT code projects the states on free atoms' orbitals, made orthogonal by Löwdin's method, and our own script averages over energy, so counts and shares are approximate.", "A shell's centre is the mean energy of the middle 80% of its filled states, over all its element's atoms, and its marks are the means around their 10% and 90% points. Its count includes its share of the bonds, so a formally empty shell has one too.", "Energies are from the Fermi level, and states are counted down to −12 eV, or −17 for Mo 4d. A shell may have gaps between its marks, so its centre is a mean and needn't be a level. Weight in a distant band can pull a mark far out, and the centre too.", "Densities of states are of both spins, and are converged to about 5%, except beside narrow peaks and in dips. Those at the Fermi level are averaged over about 0.1 eV, so beside a steep edge they take in its tail.", "The rest of the states lies in shells that aren't named, such as most elements' outer s, or in no orbital, as between the atoms. Most metals' empty p shells aren't projected on, so their neighbours' counts and shares take in part of that weight."], "values": {"filled_shells": {"Mo 4d": {"electrons_per_atom": 5.0, "centre_eV": -3.28, "lower_mark_eV": -5.6, "upper_mark_eV": -0.7}, "Ni 3d": {"electrons_per_atom": 8.8, "centre_eV": -1.94, "lower_mark_eV": -3.9, "upper_mark_eV": -0.6}, "Rh 4d": {"electrons_per_atom": 8.2, "centre_eV": -3.14, "lower_mark_eV": -5.4, "upper_mark_eV": -0.8}}, "states_at_the_fermi_level_per_eV_per_atom": 1.04, "mean_states_per_eV_per_atom_in_ranges_from_the_fermi_level": {"−1.5 to 0 eV": 1.22, "−0.3 to 0 eV": 1.02, "0 to 0.3 eV": 1.08, "0 to 1.5 eV": 0.97}, "shares_at_the_fermi_level_percent": {"Rh 4d": 73, "Mo 4d": 13, "Ni 3d": 8, "the rest": 6}, "states_at_the_fermi_level_per_eV_per_atom_of_its_element": {"Mo 4d": 0.79, "Ni 3d": 0.99, "Rh 4d": 1.02}}, "structure": {"cell": {"a": 4.669, "b": 5.99, "c": 6.583, "alpha": 111.33, "beta": 90.42, "gamma": 104.53}, "sites": [["Mo", "2i", 0.0902, 0.7691, 0.5931], ["Ni", "1a", 0, 0, 0], ["Rh", "1h", 0.5, 0.5, 0.5], ["Rh", "2i", 0.1614, 0.4916, 0.1709], ["Rh", "2i", 0.2466, 0.2531, 0.7473], ["Rh", "2i", 0.3266, 0.997, 0.3309], ["Rh", "2i", 0.4099, 0.7537, 0.9148]], "relaxed_in": "r²SCAN", "starting_structure": "a calculated one from the Alexandria database"}, "ground_state": {"method": "r²SCAN", "program": "our DFT code", "energy_above_hull_meV_per_atom": 84, "magnetic_order": "none"}, "notes_on_the_results": {"notes": ["Within 1.5 eV of the Fermi level the density of states, per eV and atom and averaged over about 0.1 eV, is highest (1.55) at −1.30 eV. Within 1.5 eV of the Fermi level it is lowest (0.84) at +1.00 eV."]}, "run_times": {"this_property": ["Our DFT code, r²SCAN single point with density of states (12 atoms, 336 k-points, 1,980-point k-mesh for the density of states): 2.6 min on 16 vCPUs (Intel Xeon)."]}}